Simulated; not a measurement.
{"series": "Exchange of hydroxide, oxide or water for C₃H₄O₄, to give M(III) with 1 × malonate, at a net charge of −1", "what_changes": "the element M", "about": "These values are gathered from the members' own records, and the series may have further members that aren't given here. A pair of members is compared in the methods that have both. The methods disagree on it if two put it in opposite orders, each by more than any stated margin, and it's otherwise too close to tell if one is within that margin. Signs are counted likewise. A percentage is null where the mean size is within the margin. Agreement between methods doesn't show that they're right.", "quantities": [{"quantity": "log₁₀ K of exchange, with 12 outer waters", "methods_and_checks": ["Single points in def2-TZVPD and SMD water, with any CCSD(T) in a local approximation (DLPNO) and near its basis limit, on B3LYP-D4's structures and vibrations of the lowest forms that a learned potential proposed, at 25 °C. Any CCSD(T) has ωB97M-V's outer waters. All methods share their arrangements, which scatter by about 6 kJ/mol a solute, so small differences between members may be chance. We found too few measured constants of this sort to check it. As a rough guide, this is the check of our binding constants. Against 553 binding constants that were measured, or follow from measured constants, ωB97M-V's values with 12 outer waters were 2.5 powers of ten off on average (50% of their mean size), with a mean error of +1.8."], "members": [{"member": "B", "note": "[B(OH)₄]⁻ + C₃H₄O₄ ⇌ [B(C₃H₂O₄)(OH)₂]⁻ + 2 H₂O.", "ωB97M-V": 7.6, "PBE0-D3(BJ)": 7.2, "r²SCAN-D4": 6.1, "CCSD(T)": 8.0}, {"member": "Sb", "note": "[Sb(OH)₄]⁻ + C₃H₄O₄ ⇌ [Sb(C₃H₂O₄)(OH)₂(H₂O)]⁻ + H₂O.", "ωB97M-V": 9.6, "PBE0-D3(BJ)": 8.1, "r²SCAN-D4": 6.5, "CCSD(T)": 9.4}], "agreement": {"margin": 0.5, "all methods": {"on_each_member's_sign": {"agree": 2, "disagree": 0}, "on_each_pair's_order": {"agree": 0, "disagree": 0, "too_close_to_tell": 1}}, "PBE0-D3(BJ) against ωB97M-V": {"on_each_member's_sign": {"agree": 2, "disagree": 0}, "on_each_pair's_order": {"agree": 1, "disagree": 0}, "mean_difference": -0.95, "mean_absolute_difference_as_percent_of_the_mean_size": 11.0, "mean_absolute_difference_in_changes_between_members_as_percent_of_their_mean_size": 55.0}, "r²SCAN-D4 against ωB97M-V": {"on_each_member's_sign": {"agree": 2, "disagree": 0}, "on_each_pair's_order": {"agree": 0, "disagree": 0, "too_close_to_tell": 1}, "mean_difference": -2.3, "mean_absolute_difference_as_percent_of_the_mean_size": 26.7, "mean_absolute_difference_in_changes_between_members_as_percent_of_their_mean_size": 80.0}, "CCSD(T) against ωB97M-V": {"on_each_member's_sign": {"agree": 2, "disagree": 0}, "on_each_pair's_order": {"agree": 1, "disagree": 0}, "mean_difference": 0.1, "mean_absolute_difference_as_percent_of_the_mean_size": 3.5, "mean_absolute_difference_in_changes_between_members_as_percent_of_their_mean_size": 30.0}}}, {"quantity": "log₁₀ K of exchange, with no outer waters", "methods_and_checks": ["Single points in def2-TZVPD and SMD water, with any CCSD(T) in a local approximation (DLPNO) and near its basis limit, on B3LYP-D4's structures and vibrations of the lowest forms that a learned potential proposed, at 25 °C. Each species' form was chosen by ωB97M-V, allowing for outer waters, and so needn't be its lowest without them, or in another method. We found too few measured constants of this sort to check it. As a rough guide, this is the check of our binding constants. Against 553 binding constants that were measured, or follow from measured constants, ωB97M-V's values with no outer waters were 9.3 powers of ten off on average (185% of their mean size), with a mean error of +9.3."], "members": [{"member": "B", "note": "[B(OH)₄]⁻ + C₃H₄O₄ ⇌ [B(C₃H₂O₄)(OH)₂]⁻ + 2 H₂O.", "ωB97M-V": 11.7, "PBE0-D3(BJ)": 12.2, "r²SCAN-D4": 11.9, "LC-ωPBE-D3(BJ)": 12.4, "CCSD(T)": 12.1}, {"member": "Sb", "note": "[Sb(OH)₄]⁻ + C₃H₄O₄ ⇌ [Sb(C₃H₂O₄)(OH)₂(H₂O)]⁻ + H₂O.", "ωB97M-V": 10.5, "PBE0-D3(BJ)": 11.1, "r²SCAN-D4": 10.7, "LC-ωPBE-D3(BJ)": 10.7, "CCSD(T)": 10.3}], "agreement": {"margin": 0.5, "all methods": {"on_each_member's_sign": {"agree": 2, "disagree": 0}, "on_each_pair's_order": {"agree": 1, "disagree": 0}}, "PBE0-D3(BJ) against ωB97M-V": {"on_each_member's_sign": {"agree": 2, "disagree": 0}, "on_each_pair's_order": {"agree": 1, "disagree": 0}, "mean_difference": 0.55, "mean_absolute_difference_as_percent_of_the_mean_size": 5.0, "mean_absolute_difference_in_changes_between_members_as_percent_of_their_mean_size": 8.3}, "r²SCAN-D4 against ωB97M-V": {"on_each_member's_sign": {"agree": 2, "disagree": 0}, "on_each_pair's_order": {"agree": 1, "disagree": 0}, "mean_difference": 0.2, "mean_absolute_difference_as_percent_of_the_mean_size": 1.8, "mean_absolute_difference_in_changes_between_members_as_percent_of_their_mean_size": 0.0}, "LC-ωPBE-D3(BJ) against ωB97M-V": {"on_each_member's_sign": {"agree": 2, "disagree": 0}, "on_each_pair's_order": {"agree": 1, "disagree": 0}, "mean_difference": 0.45, "mean_absolute_difference_as_percent_of_the_mean_size": 4.1, "mean_absolute_difference_in_changes_between_members_as_percent_of_their_mean_size": 41.7}, "CCSD(T) against ωB97M-V": {"on_each_member's_sign": {"agree": 2, "disagree": 0}, "on_each_pair's_order": {"agree": 1, "disagree": 0}, "mean_difference": 0.1, "mean_absolute_difference_as_percent_of_the_mean_size": 2.7, "mean_absolute_difference_in_changes_between_members_as_percent_of_their_mean_size": 50.0}}}, {"quantity": "the product's shortest bond from the centre to that ligand, in Å", "methods_and_checks": ["B3LYP-D4 in C-PCM water, with no outer waters. Each species' form was chosen by ωB97M-V, allowing for outer waters, and so needn't be its lowest without them, or in another method."], "members": [{"member": "B", "note": "In [B(C₃H₂O₄)(OH)₂]⁻.", "B3LYP-D4": 1.517}, {"member": "Sb", "note": "In [Sb(C₃H₂O₄)(OH)₂(H₂O)]⁻.", "B3LYP-D4": 2.12}]}]}